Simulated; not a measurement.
{"formula": "PrBS3", "space_group": "Pna2_1", "property": "orbital make-up of the electronic states", "method": {"name": "r²SCAN, with Löwdin's projections of the states", "program": "our DFT code", "known_error": "In our tests on 61 crystals, our DFT code and VASP agreed within 0.05 eV on a centre and 1 point on a share nine times in ten, but another choice of orbitals often changes a share by 10 to 60% of itself, and typically moves a centre by 0.1 eV, or by 0.3 for an early metal's d and 0.7 for a metal's p."}, "notes": ["Our DFT code projects the states on free atoms' orbitals, made orthogonal by Löwdin's method, and our own script averages over energy, so counts and shares are approximate.", "A shell's centre is the mean energy of the middle 80% of its filled states, over all its element's atoms, and its marks are the means around their 10% and 90% points. Its count includes its share of the bonds, so a formally empty shell has one too.", "Energies are from the valence-band top, and states are counted down to −17 eV. A shell may have gaps between its marks, so its centre is a mean and needn't be a level. Weight in a distant band can pull a mark far out, and the centre too.", "The shares of the highest filled and the lowest empty state are means over any states that are degenerate with them. Those within 0.3 eV can differ, since a flatter band nearby can outweigh that state.", "The rest of the states lies in shells that aren't named, such as most elements' outer s, or in no orbital, as between the atoms. Most metals' empty p shells aren't projected on, so their neighbours' counts and shares take in part of that weight.", "The d shell of Pr is wide enough to take in part of the neighbours' states, so its weight in the filled states can be too high.", "The remaining notes are on the crystal's structure and ground state.", "Pr is calculated as trivalent, with its 4f electrons held in the core, so their moment and levels are left out. Its PAW file is pslibrary's, regenerated with an added f projector that was set by agreement with VASP.", "The gap in r²SCAN is usually too narrow, but the 4f levels that are left out, above all Pr's and Tb's, can really lie inside a wide gap, and make the real one narrower still."], "structure": {"cell": {"a": 7.676, "b": 6.034, "c": 8.99}, "sites": [["Pr", "4a", 0.1144, 0.0713, 0], ["B", "4a", 0.146, 0.5963, 0.1715], ["S", "4a", -0.0017, 0.4039, 0.5133], ["S", "4a", 0.1725, 0.8348, 0.2937], ["S", "4a", 0.2041, 0.8665, 0.7022]], "relaxed_in": "r²SCAN", "starting_structure": "a measured one from the Crystallography Open Database"}, "values": {"filled_shells": {"Pr 5d": {"electrons_per_atom": 1.7, "centre_eV": null, "lower_mark_eV": null, "upper_mark_eV": -0.7}, "B 2p": {"electrons_per_atom": 2.2, "centre_eV": null, "lower_mark_eV": null, "upper_mark_eV": -2.1}, "S 3p": {"electrons_per_atom": 4.5, "centre_eV": -2.21, "lower_mark_eV": -5.0, "upper_mark_eV": -0.4}}, "shares_within_0.3_eV_of_the_valence_band_top_percent": {"S 3p": 91, "Pr 5d": 5, "B 2p": 2, "the rest": 3}, "shares_within_0.3_eV_of_the_conduction_band_bottom_percent": {"Pr 5d": 41, "B 2p": 34, "S 3p": 14, "the rest": 11}, "shares_of_the_highest_filled_state_percent": {"S 3p": 92, "Pr 5d": 5, "B 2p": 1, "the rest": 2}, "shares_of_the_lowest_empty_state_percent": {"Pr 5d": 43, "B 2p": 34, "S 3p": 13, "the rest": 10}}, "ground_state": {"method": "r²SCAN", "program": "our DFT code", "energy_above_hull_meV_per_atom": 0, "magnetic_order_without_4f_moments": "none"}, "notes_on_the_results": {"notes": ["Part of Pr 5d lies far down, among the s bands, which pull its lower mark down to −10.6 eV, and can pull its centre too, which comes out at −3.01 eV, so neither is given as a value.", "Part of B 2p lies far down, among the s bands, which pull its lower mark down to −12.2 eV, and can pull its centre too, which comes out at −6.24 eV, so neither is given as a value."]}, "run_times": {"this_property": ["Our DFT code, r²SCAN single point with density of states (20 atoms, 48 k-points, 504-point k-mesh for the density of states): 56 s on 16 vCPUs (AMD EPYC)."]}}